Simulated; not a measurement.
{"formula": "Ta5Nb3", "space_group": "P4/mmm", "property": "plasma frequency and Fermi velocity", "method": {"name": "r²SCAN", "program": "The DFT code and BoltzTraP2 26.3.1", "known_error": "In our tests on 28 metals, its plasma frequencies missed the measured ones by 13% in the median and were mostly too high, most of all in the magnets Fe and FeSn, at 1.7 and 2.6 times the measured."}, "notes": ["BoltzTraP2 interpolated the bands from 900 irreducible k-points. The sums over the Fermi surface are at 300 K, without spin–orbit coupling. The plasma frequency is Drude's, unscreened. All electrons are taken to have one mean free path λ, which isn't calculated. Correlations that make electrons heavier are left out."], "structure": {"cell": {"a": 3.302, "c": 13.238}, "sites": [["Ta", "1a", 0, 0, 0], ["Ta", "2g", 0, 0, 0.2492], ["Ta", "2h", 0.5, 0.5, 0.3758], ["Nb", "1b", 0, 0, 0.5], ["Nb", "2h", 0.5, 0.5, 0.1251]], "relaxed_in": "r²SCAN", "starting_structure": "a calculated one from the Alexandria database"}, "values": {"plasma_frequency_eV": 8.04, "rms_fermi_velocity_1e5_m_per_s": 5.88, "resistivity_times_mean_free_path_1e-16_ohm_m2": 4.71, "lowest_plasma_frequency_eV": 7.5, "highest_plasma_frequency_eV": 8.3, "resistivity_times_mean_free_path_along_best_axis_1e-16_ohm_m2": 4.32, "resistivity_times_mean_free_path_along_worst_axis_1e-16_ohm_m2": 5.72}, "ground_state": {"method": "r²SCAN", "program": "dft", "energy_above_hull_meV_per_atom": 9, "magnetic_order": "none"}, "notes_on_the_results": {"notes": ["The plasma frequency is 8.30 eV in the ab plane and 7.50 along c, with a root mean square of 8.04. On their own k-mesh, these sums have 1.29 states per eV and atom at the Fermi level.", "The resistivity times λ is 4.32 × 10⁻¹⁶ Ω m² in the ab plane and 5.72 along c, with a harmonic mean of 4.71."]}, "run_times": {"this_property": ["r²SCAN single point with band energies, 2 runs (8 atoms, 288 k-points): 10 s (bands at 70 k-points) and 15 s (bands at 156 k-points) on 4 vCPUs (AMD EPYC).", "r²SCAN single point with band energies, 5 runs (8 atoms, 288 k-points): from 11 s (bands at 320 k-points) to 18 s (bands at 900 k-points) on 16 vCPUs (AMD EPYC), summing to 65 s.", "BoltzTraP2, band interpolation and Boltzmann transport, 4 runs (8 atoms, 12 bands): from 10 s (70 irreducible k-points) to 14 s (900 irreducible k-points) on 4 vCPUs (AMD EPYC), summing to 46 s.", "Together these used 22 vCPU-minutes."]}}